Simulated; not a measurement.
{"formula": "Y2NpPuO8", "space_group": "Pmmm", "property": "refractive index and optical absorption", "method": {"name": "r²SCAN by independent particles, moved to HSE06's gap, without excitons, local fields, phonons or spin–orbit coupling", "program": "dft", "known_error": "In our test on PbTe, whose gap spin–orbit coupling nearly closes, this method falsely made it a solar cell of 28% efficiency."}, "notes": ["Spin–orbit coupling, which is left out, splits a partly filled f shell, and may change the gap and this spectrum markedly.", "The onsets share the error of HSE06's gap. We have no test on such magnets, and in our tests on four magnetic dioxides of actinides HSE06 missed the measured gap by 0.3 eV on average.", "Coordinates of k are in the reciprocal axes of the conventional cell.", "The remaining notes are on the crystal's structure and ground state.", "A partly filled 5f shell has several states in r²SCAN, and a calculation can end in one that is up to 0.1 eV per atom above the lowest, with another gap and another ranking of the magnetic orders.", "The ground state's moments on neptunium and plutonium are the spins alone, without the orbital moments that spin–orbit coupling brings. The real moments on neptunium and plutonium, and their order, may be quite different, or they may vanish.", "r²SCAN puts the filled 5f levels of neptunium and plutonium too high and the empty ones too low, so the real gap may be much wider than r²SCAN's, as it was by 1.5 to 2 eV in our tests of three dioxides.", "The ground state's two gaps alone don't show whether spin–orbit coupling has inverted the bands.", "With spin–orbit coupling a gap in r²SCAN is usually too narrow, unless the bands are inverted, so it needn't be nearer the real one than the gap without.", "r²SCAN can choose the wrong magnetic order, or give one to a crystal that really has none."], "caution": "Some of these results are doubtful; see the notes after them.", "structure": {"cell": {"a": 3.797, "b": 5.327, "c": 7.452}, "sites": [["Y", "2q", 0, 0, 0.2494], ["Np", "1f", 0.5, 0.5, 0], ["Pu", "1h", 0.5, 0.5, 0.5], ["O", "2m", 0, 0.2683, 0], ["O", "2n", 0, 0.2558, 0.5], ["O", "4v", 0.5, 0.2614, 0.2357]], "relaxed_in": "r²SCAN", "starting_structure": "a calculated one from the Alexandria database"}, "values": {"refractive_index_at_long_wavelengths": 2.69, "electronic_permittivity": 7.34, "refractive_index_at_589_nm": 3.84, "refractive_index_at_589_nm_by_polarisation": {"along a": 4.49, "along b": 2.46, "along c": 4.57}, "birefringence_at_long_wavelengths": 0.705, "birefringence_at_589_nm": 2.109, "abbe_number": null, "onset_of_direct_absorption_at_1_per_μm_eV": 1.9, "onset_above_band_gap_eV": 0.27, "onset_of_direct_absorption_at_10_per_μm_eV": 1.93, "direct_absorption_at_589_nm_per_μm": 45, "efficiency_of_an_ideal_solar_cell_0.5_μm_thick_by_direct_absorption_percent": 20.6}, "ground_state": {"method": "r²SCAN", "program": "dft", "energy_above_hull_meV_per_atom": 26, "magnetic_order": "ferromagnetic", "kind_of_order_is_decided_in_this_method": false}, "notes_on_the_results": {"notes": ["Spin–orbit coupling takes much of r²SCAN's gap, so this spectrum, which lacks it, may be far from the real one.", "Every transition is moved up by 1.52 eV, which makes the least direct gap 1.90 eV, as in HSE06. The band gap in HSE06 is 1.63 eV, and without phonons nothing is absorbed between the two.", "The transition across r²SCAN's least direct gap, at the zone-boundary point k = (0, 0, 0.5), is weak: its Kane energy 2|p|²/m is 0.28 eV, as a mean over polarisations (0.00 along a, 0.00 along b and 0.85 along c). No transition at that point up to 3.0 eV higher has a mean Kane energy of 1 eV. But absorption is strong just above that gap, so the transition across the least direct gap doesn't describe the edge.", "Some polarisation reaches 1 per μm at 1.90 eV, and at 2.01 eV all of them do, a spread of 0.11 eV. By axis, it is first reached at 2.01 eV along a, 1.96 eV along b and 1.90 eV along c.", "Up to 9 eV, the mean ε₂, smoothed by 0.1 eV, has peaks of 12 at 2.1 eV, 2.5 at 3.4 eV and 4.2 at 4.9 eV.", "Light of 589 nm lies above the direct gap, so the index there is the real part of a complex one, which we haven't tested and which can change fast with the wavelength. The mean index doesn't rise from 656 nm to 486, where it is 3.95 and 2.24, so it has no Abbe number.", "The mean indices, the absorption, its onsets and the efficiency are from n and k averaged over the three principal polarisations, whose permittivities are the eigenvalues of the complex tensor. The electronic permittivity is the mean of those eigenvalues in the static limit, and so needn't be the mean index squared. At 589 nm the three polarisations have indices of 2.46, 4.49 and 4.57, and coefficients 4πk/λ of 4.1, 18 and 113 per μm. Where the polarisations differ much, a real film or powder can be far from their mean, depending on its grains' size and orientation. Strong transitions at lower photon energies push at least one polarisation's ε₁ near or below zero there. Local fields and those transitions' lifetimes would move and weaken that resonance, so the values at this wavelength are only rough.", "Sunlight (AM1.5G) offers 24.7 mA/cm² above the band gap of 1.63 eV, of which a film 500 nm thick on a mirror, with no reflection at its front, absorbs 17.0 by direct transitions. With only the radiative loss of a perfect absorber with that gap, a film's efficiency would be 20.6%. That is as uncertain as the absorption near the edge.", "The shift exceeds the gap that it corrects, so the strength of the absorption near the edge is uncertain. Where that absorption is strong, the index is uncertain too, even at long wavelengths. In a magnet one shift for all transitions is crude, and those within an ion's own shell, which colour many such crystals, are missing. With Np and Pu, spin–orbit coupling could lower the edge by anything from almost nothing to about 1.2 eV, and no value from this spectrum is corrected for that. If p, d or f levels of Np and Pu form a band edge, spin–orbit coupling mixes them, which can brighten a weak or forbidden transition, though not one that parity forbids, and can shrink the spread between polarisations. r²SCAN misplaces the f levels of Np and Pu, so the transitions from or to them are unreliable.", "The remaining notes are on the crystal's structure and ground state.", "The magnetic order is undecided, since the lowest states are too close to rank with confidence.", "The gap depends on the order: in r²SCAN and on the same k-points, another state, with opposed spins and no net moment, has a gap that is 0.06 eV wider."]}, "run_times": {"this_property": ["HSE06 single point with band energies, 2 runs (12 atoms, 64 k-points, bands at 3 k-points, spin-polarised): 3.6 to 15 min each on 16 vCPUs (Intel Xeon).", "PBEsol+U single point, 2 runs (12 atoms, 16 k-points, spin-polarised): 6 to 12 s each on 4 vCPUs (Intel Xeon).", "PBEsol+U search for the lowest filling of the orbitals (12 atoms, 16 k-points, spin-polarised, light settings): 69 s on 4 vCPUs (Intel Xeon).", "r²SCAN single point with independent-particle optics, 2 runs (12 atoms, 240 k-points, spin-polarised): 2.7 min (1 k-point for the optics, 49 empty bands) and 29 min (69 empty bands, k·p interpolation between the k-points) on 4 vCPUs (Intel Xeon).", "Together these used 7.2 vCPU-hours."]}}